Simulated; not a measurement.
{"series": "Ions by the loss of F from IrOₙF2, in the gas", "what_changes": "the number of O ligands, n", "about": "These values are gathered from the members' own records, and the series may have further members that aren't given here. A pair of members is compared in the methods that have both. The methods disagree on it if two put it in opposite orders, each by more than any stated margin, and it's otherwise too close to tell if one is within that margin. Signs are counted likewise. A percentage is null where the mean size is within the margin. Agreement between methods doesn't show that they're right.", "quantities": [{"quantity": "the threshold at 0 K of dissociative attachment, with the electron on what is lost, in eV", "methods_and_checks": ["A threshold is the least energy that an electron has to bring for the parts at rest, with no barrier or resonance calculated, and a negative one means that the step gives out energy. Single points in PySCF, in a triple-zeta basis with diffuse functions (quadruple zeta for CCSD(T)), on ωB97X-D3(BJ) structures, with a shared spin–orbit shift and, unless the value is vertical, zero-point energy. A member may never have been made. Each ion has the lowest form that any start reached. Other isomers weren't searched for, and may lie lower. Thresholds of attachment aren't checked against measurements."], "members": [{"member": "e⁻ + IrF2 → IrF + F⁻", "ωB97M-V": 1.58, "PBE0-D3(BJ)": 1.65, "r²SCAN-D4": 1.48, "B2GP-PLYP-D3(BJ)": 1.47, "CCSD(T)": 1.53}, {"member": "e⁻ + IrOF2 → IrOF + F⁻", "ωB97M-V": -0.07, "PBE0-D3(BJ)": 0.13, "r²SCAN-D4": 0.29, "B2GP-PLYP-D3(BJ)": -0.27, "CCSD(T)": -0.36}, {"member": "e⁻ + IrO2F2 → IrO2F + F⁻", "note": "In the reference determinant of B2GP-PLYP-D3(BJ), IrO2F2 is a mixture of spins (⟨S²⟩ is 0.92, against 0.75 for a pure doublet), which makes B2GP-PLYP-D3(BJ) less sure.", "ωB97M-V": -1.22, "PBE0-D3(BJ)": -1.02, "r²SCAN-D4": -0.75, "B2GP-PLYP-D3(BJ)": -1.71, "CCSD(T)": -1.47}], "agreement": {"margin": 0.05, "all methods": {"on_each_member's_sign": {"agree": 2, "disagree": 1}, "on_each_pair's_order": {"agree": 3, "disagree": 0}}, "PBE0-D3(BJ) against ωB97M-V": {"on_each_member's_sign": {"agree": 2, "disagree": 1}, "on_each_pair's_order": {"agree": 3, "disagree": 0}, "mean_difference": 0.157, "mean_absolute_difference_as_percent_of_the_mean_size": 16.4, "mean_absolute_difference_in_changes_between_members_as_percent_of_their_mean_size": 4.6}, "r²SCAN-D4 against ωB97M-V": {"on_each_member's_sign": {"agree": 2, "disagree": 1}, "on_each_pair's_order": {"agree": 3, "disagree": 0}, "mean_difference": 0.243, "mean_absolute_difference_as_percent_of_the_mean_size": 32.4, "mean_absolute_difference_in_changes_between_members_as_percent_of_their_mean_size": 20.4}, "B2GP-PLYP-D3(BJ) against ωB97M-V": {"on_each_member's_sign": {"agree": 3, "disagree": 0}, "on_each_pair's_order": {"agree": 3, "disagree": 0}, "mean_difference": -0.267, "mean_absolute_difference_as_percent_of_the_mean_size": 27.9, "mean_absolute_difference_in_changes_between_members_as_percent_of_their_mean_size": 13.6}, "CCSD(T) against ωB97M-V": {"on_each_member's_sign": {"agree": 3, "disagree": 0}, "on_each_pair's_order": {"agree": 3, "disagree": 0}, "mean_difference": -0.197, "mean_absolute_difference_as_percent_of_the_mean_size": 20.6, "mean_absolute_difference_in_changes_between_members_as_percent_of_their_mean_size": 8.6}}}, {"quantity": "the threshold at 0 K of dissociative ionisation, in eV", "methods_and_checks": ["A threshold is the least energy that an electron has to bring for the parts at rest, with no barrier or resonance calculated, and a negative one means that the step gives out energy. Single points in PySCF, in a triple-zeta basis with diffuse functions (quadruple zeta for CCSD(T)), on ωB97X-D3(BJ) structures, with a shared spin–orbit shift and, unless the value is vertical, zero-point energy. A member may never have been made. Each ion has the lowest form that any start reached. Other isomers weren't searched for, and may lie lower. The check that follows covers only the members that are marked as within it. On 16 measured thresholds of dissociative ionisation (of halomethanes, three hydrides and three carbonyls), ωB97M-V is off by a mean of 0.25 eV (2.1%), which passes the limit of 3% that was set beforehand, as do its trends."], "members": [{"member": "e⁻ + IrF2 → IrF⁺ + F + 2 e⁻", "ωB97M-V": 14.26, "PBE0-D3(BJ)": 14.21, "r²SCAN-D4": 14.26, "B2GP-PLYP-D3(BJ)": 14.25, "CCSD(T)": 14.25}, {"member": "e⁻ + IrOF2 → IrOF⁺ + F + 2 e⁻", "note": "In the reference determinant of B2GP-PLYP-D3(BJ), IrOF⁺ is a mixture of spins (⟨S²⟩ is 0.90, against 0.75 for a pure doublet), which makes B2GP-PLYP-D3(BJ) less sure.", "ωB97M-V": 13.84, "PBE0-D3(BJ)": 13.89, "r²SCAN-D4": 14.16, "B2GP-PLYP-D3(BJ)": 13.89, "CCSD(T)": 13.67}, {"member": "e⁻ + IrO2F2 → IrO2F⁺ + F + 2 e⁻", "note": "In the reference determinant of B2GP-PLYP-D3(BJ), IrO2F2 is a mixture of spins (⟨S²⟩ is 0.92, against 0.75 for a pure doublet), which makes B2GP-PLYP-D3(BJ) less sure. In the reference determinant of CCSD(T), IrO2F⁺ is a mixture of spins (⟨S²⟩ is 0.96, against 0.75 for a pure doublet), which makes CCSD(T) and B2GP-PLYP-D3(BJ) less sure.", "ωB97M-V": 13.02, "PBE0-D3(BJ)": 12.99, "r²SCAN-D4": 13.07, "B2GP-PLYP-D3(BJ)": 13.02, "CCSD(T)": 12.88}], "agreement": {"margin": 0.05, "all methods": {"on_each_member's_sign": {"agree": 3, "disagree": 0}, "on_each_pair's_order": {"agree": 3, "disagree": 0}}, "PBE0-D3(BJ) against ωB97M-V": {"on_each_member's_sign": {"agree": 3, "disagree": 0}, "on_each_pair's_order": {"agree": 3, "disagree": 0}, "mean_difference": -0.01, "mean_absolute_difference_as_percent_of_the_mean_size": 0.3, "mean_absolute_difference_in_changes_between_members_as_percent_of_their_mean_size": 8.1}, "r²SCAN-D4 against ωB97M-V": {"on_each_member's_sign": {"agree": 3, "disagree": 0}, "on_each_pair's_order": {"agree": 3, "disagree": 0}, "mean_difference": 0.123, "mean_absolute_difference_as_percent_of_the_mean_size": 0.9, "mean_absolute_difference_in_changes_between_members_as_percent_of_their_mean_size": 25.8}, "B2GP-PLYP-D3(BJ) against ωB97M-V": {"on_each_member's_sign": {"agree": 3, "disagree": 0}, "on_each_pair's_order": {"agree": 3, "disagree": 0}, "mean_difference": 0.0133, "mean_absolute_difference_as_percent_of_the_mean_size": 0.1, "mean_absolute_difference_in_changes_between_members_as_percent_of_their_mean_size": 4.8}, "CCSD(T) against ωB97M-V": {"on_each_member's_sign": {"agree": 3, "disagree": 0}, "on_each_pair's_order": {"agree": 3, "disagree": 0}, "mean_difference": -0.107, "mean_absolute_difference_as_percent_of_the_mean_size": 0.8, "mean_absolute_difference_in_changes_between_members_as_percent_of_their_mean_size": 12.9}}}, {"quantity": "the threshold at 0 K of dissociative attachment, with the electron on what remains, in eV", "methods_and_checks": ["A threshold is the least energy that an electron has to bring for the parts at rest, with no barrier or resonance calculated, and a negative one means that the step gives out energy. Single points in PySCF, in a triple-zeta basis with diffuse functions (quadruple zeta for CCSD(T)), on ωB97X-D3(BJ) structures, with a shared spin–orbit shift and, unless the value is vertical, zero-point energy. A member may never have been made. Each ion has the lowest form that any start reached. Other isomers weren't searched for, and may lie lower. Thresholds of attachment aren't checked against measurements."], "members": [{"member": "e⁻ + IrF2 → IrF⁻ + F", "ωB97M-V": 3.31, "PBE0-D3(BJ)": 3.14, "r²SCAN-D4": 2.99, "B2GP-PLYP-D3(BJ)": 3.07, "CCSD(T)": 2.97}, {"member": "e⁻ + IrOF2 → IrOF⁻ + F", "ωB97M-V": 0.78, "PBE0-D3(BJ)": 0.86, "r²SCAN-D4": 1.16, "B2GP-PLYP-D3(BJ)": 0.77, "CCSD(T)": 0.6}, {"member": "e⁻ + IrO2F2 → IrO2F⁻ + F", "note": "In the reference determinant of B2GP-PLYP-D3(BJ), IrO2F2 is a mixture of spins (⟨S²⟩ is 0.92, against 0.75 for a pure doublet), which makes B2GP-PLYP-D3(BJ) less sure.", "ωB97M-V": -0.65, "PBE0-D3(BJ)": -0.47, "r²SCAN-D4": 0.01, "B2GP-PLYP-D3(BJ)": -0.7, "CCSD(T)": -0.6}], "agreement": {"margin": 0.05, "all methods": {"on_each_member's_sign": {"agree": 2, "disagree": 0, "too_close_to_tell": 1}, "on_each_pair's_order": {"agree": 3, "disagree": 0}}, "PBE0-D3(BJ) against ωB97M-V": {"on_each_member's_sign": {"agree": 3, "disagree": 0}, "on_each_pair's_order": {"agree": 3, "disagree": 0}, "mean_difference": 0.03, "mean_absolute_difference_as_percent_of_the_mean_size": 9.1, "mean_absolute_difference_in_changes_between_members_as_percent_of_their_mean_size": 8.8}, "r²SCAN-D4 against ωB97M-V": {"on_each_member's_sign": {"agree": 2, "disagree": 0, "too_close_to_tell": 1}, "on_each_pair's_order": {"agree": 3, "disagree": 0}, "mean_difference": 0.24, "mean_absolute_difference_as_percent_of_the_mean_size": 28.7, "mean_absolute_difference_in_changes_between_members_as_percent_of_their_mean_size": 24.7}, "B2GP-PLYP-D3(BJ) against ωB97M-V": {"on_each_member's_sign": {"agree": 3, "disagree": 0}, "on_each_pair's_order": {"agree": 3, "disagree": 0}, "mean_difference": -0.1, "mean_absolute_difference_as_percent_of_the_mean_size": 6.3, "mean_absolute_difference_in_changes_between_members_as_percent_of_their_mean_size": 5.8}, "CCSD(T) against ωB97M-V": {"on_each_member's_sign": {"agree": 3, "disagree": 0}, "on_each_pair's_order": {"agree": 3, "disagree": 0}, "mean_difference": -0.157, "mean_absolute_difference_as_percent_of_the_mean_size": 12.0, "mean_absolute_difference_in_changes_between_members_as_percent_of_their_mean_size": 9.8}}}]}